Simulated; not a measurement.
{"formula": "Ag3(SO4)F", "space_group": "P-43m", "property": "Seebeck coefficient against doping and temperature", "of": {"carriers": "electrons"}, "method": {"name": "Boltzmann equation at a constant relaxation time, on r²SCAN's bands with spin–orbit coupling", "program": "The DFT code and BoltzTraP2 26.3.1", "known_error": "In our only tests with gaps over 1 eV in r²SCAN, on three oxides and TiCoSb, whose gaps reach 2.2 eV, it fell short of all 14 measured coefficients, typically by a third."}, "notes": ["BoltzTraP2 interpolated the bands from 62 k-points that symmetry leaves distinct, and misses further points near the edges by about 1 meV.", "Each mass is that of one parabolic band with as many electrons and the same conductivity or Seebeck coefficient. Those are of the electrons alone, and count the undoped crystal's own among them.", "While one sign of carrier conducts, the coefficient depends on how the relaxation time changes with energy, and not on its length. The second set of values has scattering in proportion to the density of states, which in doped crystals missed measurements by more, nearly always falling short, and sometimes had the wrong sign.", "The highest power factor is sought among the dopings of 10¹⁷ to 10²¹ per cm³ that give the coefficient the carriers' own sign, and leave the Fermi level within 0.5 eV of the gap.", "Doping only moves the Fermi level in the static crystal's bands, which is crude at 10²¹ per cm³. Phonon drag and polarons are left out, and whether the crystal can be so doped or so heated isn't calculated.", "The remaining notes are on the crystal's structure and ground state.", "r²SCAN puts Cu's and Ag's filled d levels too high, so such a compound's gap is typically 0.8 to 1.5 eV too narrow, and can close."], "caution": "Some of these results are doubtful; see the notes after them.", "values": {"net_doping_per_cm3": [1e+18, 1e+19, 1e+20, 1e+21], "seebeck_coefficient_microvolt_per_K": {"300 K": [-386, -197, -60, null], "600 K": [-476, -281, -111, null], "900 K": [-525, -332, -151, null]}, "seebeck_coefficient_with_scattering_by_density_of_states_microvolt_per_K": {"300 K": [-338, -156, -39, null], "600 K": [-428, -236, -78, null], "900 K": [-480, -285, -111, null]}, "conductivity_over_relaxation_time_1e18_per_ohm_m_s": {"300 K": [0.064, 0.64, 6.2, null], "600 K": [0.063, 0.63, 6.1, null], "900 K": [0.063, 0.62, 6.0, null]}, "undoped_seebeck_coefficient_microvolt_per_K": {"900 K": -493}, "undoped_seebeck_coefficient_with_scattering_by_density_of_states_microvolt_per_K": {"900 K": -665}, "undoped_conductivity_over_relaxation_time_1e18_per_ohm_m_s": {"900 K": 0.0076}, "undoped_carriers_of_each_sign_per_cm3": {"900 K": 1.1e+17}, "fermi_level_above_the_conduction_band_bottom_eV": {"300 K": [-0.05, 0.02, 0.17, null], "600 K": [-0.16, -0.03, 0.16, null], "900 K": [-0.28, -0.1, 0.14, null]}, "conductivity_mass_in_electron_masses": {"300 K": [0.44, 0.44, 0.46, null], "600 K": [0.45, 0.45, 0.46, null], "900 K": [0.46, 0.46, 0.47, null]}, "seebeck_mass_in_electron_masses": {"300 K": [0.43, 0.43, 0.44, null], "600 K": [0.44, 0.44, 0.44, null], "900 K": [0.44, 0.44, 0.44, null]}, "highest_power_factor_over_relaxation_time_1e10_W_per_m_K2_s": {"300 K": 2.7, "600 K": 7.7, "900 K": 14}, "doping_at_that_power_factor_per_cm3": {"300 K": 3e+19, "600 K": 7e+19, "900 K": 1e+20}, "seebeck_coefficient_at_that_power_factor_microvolt_per_K": {"300 K": -131, "600 K": -133, "900 K": -133}, "gap_of_these_bands_eV": 1.19}, "structure": {"cell": {"a": 4.995}, "sites": [["Ag", "3c", 0, 0.5, 0.5], ["S", "1a", 0, 0, 0], ["O", "4e", 0.1717, 0.1717, 0.1717], ["F", "1b", 0.5, 0.5, 0.5]], "relaxed_in": "r²SCAN", "starting_structure": "a calculated one, made by putting other elements into a structure from the Materials Project or the Crystallography Open Database and relaxing it with the learned potential PET-OMat"}, "ground_state": {"method": "r²SCAN", "program": "dft", "energy_above_hull_meV_per_atom": 7, "magnetic_order": "none"}, "notes_on_the_results": {"notes": ["The bands have a gap of 1.19 eV, against a gap of 1.22 eV without spin–orbit coupling.", "Within 0.3 eV of their bottom, the conduction bands have minima at Γ (one valley).", "The undoped values hang on the gap, and the coefficient above all on the assumption that electrons and holes have the same relaxation time. At 300 and 600 K the gap is too wide for the sums to give them.", "A null Seebeck coefficient at one doping is where the Fermi level would lie over 0.5 eV beyond the gap, which wasn't calculated."]}, "run_times": {"this_property": ["r²SCAN+SOC single point with band energies, 2 runs (9 atoms, 5×5×5 k-mesh): 9 s (bands at 28 k-points) and 12 s (bands at 66 k-points) on 16 vCPUs (AMD EPYC).", "r²SCAN+SOC single point with band energies (9 atoms, 5×5×5 k-mesh, bands at 8 k-points): 11 s on 4 vCPUs (AMD EPYC).", "BoltzTraP2, band interpolation and Boltzmann transport (9 atoms, 18 bands, 62 irreducible k-points): 7 s on 4 vCPUs (Intel Xeon).", "BoltzTraP2, band interpolation and search for valleys (9 atoms, 18 bands, 62 irreducible k-points): 2 s on 4 vCPUs (Intel Xeon).", "Together these used 6.9 vCPU-minutes."]}}